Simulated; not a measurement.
{"formula": "C36H12F4N4", "space_group": "P-1", "property": "orbital make-up of the electronic states", "method": {"name": "r²SCAN+rVV10, with Löwdin's projections of the states", "program": "our DFT code", "known_error": "In our tests on 61 crystals, our DFT code and VASP agreed within 0.05 eV on a centre and 1 point on a share nine times in ten, but another choice of orbitals often changes a share by 10 to 60% of itself, and typically moves a centre by 0.1 eV, or by 0.3 for an early metal's d and 0.7 for a metal's p."}, "notes": ["Our DFT code projects the states on free atoms' orbitals, made orthogonal by Löwdin's method, and our own script averages over energy, so counts and shares are approximate.", "A shell's centre is the mean energy of the middle 80% of its filled states, over all its element's atoms, and its marks are the means around their 10% and 90% points. Its count includes its share of the bonds, so a formally empty shell has one too.", "What a shell has below the lowest energy that is counted, as in the 2s bands of N, O and F, is left out, so its count can be short.", "Energies are from the valence-band top, and states are counted down to −12 eV. A shell may have gaps between its marks, so its centre is a mean and needn't be a level. Weight in a distant band can pull a mark far out, and the centre too.", "The shares of the highest filled and the lowest empty state are means over any states that are degenerate with them. Those within 0.3 eV can differ, since a flatter band nearby can outweigh that state.", "The rest of the states lies in shells that aren't named, such as most elements' outer s, or in no orbital, as between the atoms."], "caution": "The crystal's structure or ground state is in some doubt; see the notes after the results.", "values": {"filled_shells": {"C 2p": {"electrons_per_atom": 2.6, "centre_eV": -5.28, "lower_mark_eV": -9.9, "upper_mark_eV": -1.5}, "H 1s": {"electrons_per_atom": 0.7, "centre_eV": -5.9, "lower_mark_eV": -9.9, "upper_mark_eV": -3.3}, "N 2p": {"electrons_per_atom": 3.4, "centre_eV": -3.73, "lower_mark_eV": -4.8, "upper_mark_eV": -2.4}, "F 2p": {"electrons_per_atom": 5.0, "centre_eV": -7.07, "lower_mark_eV": -10.0, "upper_mark_eV": -4.3}}, "shares_within_0.3_eV_of_the_valence_band_top_percent": {"C 2p": 97, "N 2p": 2, "the rest": 1}, "shares_within_0.3_eV_of_the_conduction_band_bottom_percent": {"C 2p": 73, "N 2p": 24, "F 2p": 2, "the rest": 1}, "shares_of_the_highest_filled_state_percent": {"C 2p": 99, "the rest": 1}, "shares_of_the_lowest_empty_state_percent": {"C 2p": 69, "N 2p": 27, "F 2p": 3, "the rest": 1}}, "structure": {"cell": {"a": 6.888, "b": 8.556, "c": 11.21, "alpha": 109.78, "beta": 105.17, "gamma": 90.19}, "sites": [["C", "2i", 0.0223, 0.1942, 0.2511], ["C", "2i", 0.0432, 0.1184, 0.4448], ["C", "2i", 0.0596, 0.0407, 0.6388], ["C", "2i", 0.0765, 0.9603, 0.8296], ["C", "2i", 0.0868, 0.2366, 0.3896], ["C", "2i", 0.1029, 0.1588, 0.5835], ["C", "2i", 0.1193, 0.0816, 0.7775], ["C", "2i", 0.1944, 0.3932, 0.4756], ["C", "2i", 0.2078, 0.3174, 0.6673], ["C", "2i", 0.221, 0.2417, 0.8589], ["C", "2i", 0.2531, 0.4323, 0.6095], ["C", "2i", 0.2643, 0.3555, 0.8053], ["C", "2i", 0.2848, 0.8073, 0.1238], ["C", "2i", 0.3971, 0.8506, 0.4087], ["C", "2i", 0.3963, 0.9522, 0.2257], ["C", "2i", 0.445, 0.0766, 0.1781], ["C", "2i", 0.4458, 0.8752, 0.5398], ["C", "2i", 0.4476, 0.9746, 0.3599], ["H", "2i", 0.0511, 0.2854, 0.2084], ["H", "2i", 0.1261, 0.9909, 0.9357], ["H", "2i", 0.2279, 0.482, 0.4322], ["H", "2i", 0.2652, 0.2729, 0.965], ["H", "2i", 0.334, 0.5524, 0.6747], ["H", "2i", 0.3412, 0.4776, 0.8689], ["N", "2i", 0.1901, 0.6961, 0.0346], ["N", "2i", 0.4801, 0.1735, 0.1332], ["F", "2i", 0.2977, 0.7058, 0.3238], ["F", "2i", 0.39, 0.7527, 0.5754]], "relaxed_in": "r²SCAN+rVV10", "starting_structure": "a measured one from the Crystallography Open Database"}, "ground_state": {"method": "r²SCAN+rVV10", "program": "our DFT code", "energy_above_hull_meV_per_atom": 357, "magnetic_order": "none"}, "notes_on_the_results": {"notes": ["The remaining notes are on the crystal's structure and ground state.", "In our tests on crystals of molecules, so narrow a gap in r²SCAN+rVV10 was typically 25 to 40% narrower than HSE06's, which may itself be too narrow."]}, "run_times": {"this_property": ["Our DFT code, r²SCAN+rVV10 single point with density of states (56 atoms, 60 k-points, 378-point k-mesh for the density of states): 4.9 min on 16 vCPUs (Intel Xeon)."]}}